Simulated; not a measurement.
{"formula": "Y4Al2O9", "space_group": "P2_1/c", "property": "Raman spectrum", "method": {"name": "harmonic modes at Γ, from force constants, Born charges and Raman tensors by perturbation theory in r²SCAN, with Placzek's formula for a powder's areas at 532 nm and 300 K, off resonance", "program": "The DFT code, with our own scripts for the modes, their symmetries and their areas", "known_error": "In our tests on 40 insulators, half of 110 measured Raman lines were met within 1.4%, and nine in ten within 7%; the line of largest area was the one that is measured strongest in 8 of 10 crystals (whose spectra we took from memory), and no efficiency was set against a measured one."}, "notes": ["Strongest means of largest area. Widths aren't calculated, and a narrow line may stand taller.", "Only a few kinds of bond are examined in naming a mode's motion, so it may also stretch others.", "The remaining notes are on the crystal's structure and ground state.", "The gap in r²SCAN is typically 20 to 30% too narrow, by our tests."], "caution": "Some of these results are doubtful; see the notes after them.", "values": {"lines_allowed_by_symmetry": 90, "strongest_line_cm-1": 380, "strongest_line_percent_of_area": 6, "strongest_line_efficiency_1e-9_per_cm_per_sr": 9.3, "total_efficiency_1e-9_per_cm_per_sr": 160, "lines": [{"frequency_cm-1": 87, "symmetry": "Bg", "area_percent_of_strongest": 87, "kinetic_energy_and_motion": "Y 70%, O 27%"}, {"frequency_cm-1": 89, "symmetry": "Ag", "area_percent_of_strongest": 9, "kinetic_energy_and_motion": "Y 67%, O 17%, Al 15%"}, {"frequency_cm-1": 95, "symmetry": "Ag", "area_percent_of_strongest": 11, "kinetic_energy_and_motion": "Y 67%, O 25%"}, {"frequency_cm-1": 99, "symmetry": "Bg", "area_percent_of_strongest": "<1", "kinetic_energy_and_motion": "Y 81%"}, {"frequency_cm-1": 108, "symmetry": "Ag", "area_percent_of_strongest": 43, "kinetic_energy_and_motion": "Y 75%, O 23%"}, {"frequency_cm-1": 114, "symmetry": "Ag", "area_percent_of_strongest": 56, "kinetic_energy_and_motion": "Y 77%, O 19%"}, {"frequency_cm-1": 119, "symmetry": "Ag", "area_percent_of_strongest": 56, "kinetic_energy_and_motion": "Y 81%, O 16%"}, {"frequency_cm-1": 122, "symmetry": "Bg", "area_percent_of_strongest": 11, "kinetic_energy_and_motion": "Y 91%"}, {"frequency_cm-1": 128, "symmetry": "Ag", "area_percent_of_strongest": 27, "kinetic_energy_and_motion": "Y 83%"}, {"frequency_cm-1": 132, "symmetry": "Bg", "area_percent_of_strongest": 10, "kinetic_energy_and_motion": "Y 83%"}, {"frequency_cm-1": 135, "symmetry": "Ag", "area_percent_of_strongest": 15, "kinetic_energy_and_motion": "Y 89%"}, {"frequency_cm-1": 140, "symmetry": "Bg", "area_percent_of_strongest": "<1", "kinetic_energy_and_motion": "Y 86%"}, {"frequency_cm-1": 153, "symmetry": "Ag", "area_percent_of_strongest": 6, "kinetic_energy_and_motion": "Y 75%, O 20%"}, {"frequency_cm-1": 158, "symmetry": "Bg", "area_percent_of_strongest": 3, "kinetic_energy_and_motion": "Y 86%"}, {"frequency_cm-1": 164, "symmetry": "Bg", "area_percent_of_strongest": 12, "kinetic_energy_and_motion": "Y 86%"}, {"frequency_cm-1": 164, "symmetry": "Ag", "area_percent_of_strongest": 4, "kinetic_energy_and_motion": "Y 54%, O 33%"}, {"frequency_cm-1": 173, "symmetry": "Ag", "area_percent_of_strongest": 11, "kinetic_energy_and_motion": "Y 54%, O 38%"}, {"frequency_cm-1": 173, "symmetry": "Bg", "area_percent_of_strongest": "<1", "kinetic_energy_and_motion": "O 71%, Y 21%"}, {"frequency_cm-1": 179, "symmetry": "Bg", "area_percent_of_strongest": 1, "kinetic_energy_and_motion": "Y 59%, O 38%"}, {"frequency_cm-1": 184, "symmetry": "Ag", "area_percent_of_strongest": 29, "kinetic_energy_and_motion": "O 49%, Y 40%"}, {"frequency_cm-1": 189, "symmetry": "Bg", "area_percent_of_strongest": 3, "kinetic_energy_and_motion": "Y 61%, O 31%"}, {"frequency_cm-1": 192, "symmetry": "Ag", "area_percent_of_strongest": 56, "kinetic_energy_and_motion": "O 48%, Y 43%"}, {"frequency_cm-1": 203, "symmetry": "Bg", "area_percent_of_strongest": 5, "kinetic_energy_and_motion": "Y 64%, O 30%"}, {"frequency_cm-1": 204, "symmetry": "Bg", "area_percent_of_strongest": 20, "kinetic_energy_and_motion": "O 44%, Y 38%, Al 18%"}, {"frequency_cm-1": 213, "symmetry": "Bg", "area_percent_of_strongest": 1, "kinetic_energy_and_motion": "Y 64%, O 19%, Al 17%"}, {"frequency_cm-1": 224, "symmetry": "Ag", "area_percent_of_strongest": 13, "kinetic_energy_and_motion": "O 50%, Y 42%"}, {"frequency_cm-1": 226, "symmetry": "Bg", "area_percent_of_strongest": 15, "kinetic_energy_and_motion": "O 52%, Y 41%"}, {"frequency_cm-1": 230, "symmetry": "Ag", "area_percent_of_strongest": 11, "kinetic_energy_and_motion": "O 57%, Y 37%; stretches Y–O"}, {"frequency_cm-1": 234, "symmetry": "Bg", "area_percent_of_strongest": 10, "kinetic_energy_and_motion": "Y 52%, O 40%"}, {"frequency_cm-1": 237, "symmetry": "Ag", "area_percent_of_strongest": 31, "kinetic_energy_and_motion": "O 59%, Y 26%"}, {"frequency_cm-1": 246, "symmetry": "Ag", "area_percent_of_strongest": "<1", "kinetic_energy_and_motion": "O 49%, Y 33%, Al 18%"}, {"frequency_cm-1": 258, "symmetry": "Bg", "area_percent_of_strongest": 24, "kinetic_energy_and_motion": "Y 44%, O 41%"}, {"frequency_cm-1": 259, "symmetry": "Ag", "area_percent_of_strongest": 14, "kinetic_energy_and_motion": "O 55%, Y 34%; stretches Y–O"}, {"frequency_cm-1": 268, "symmetry": "Ag", "area_percent_of_strongest": 10, "kinetic_energy_and_motion": "Y 44%, O 42%"}, {"frequency_cm-1": 269, "symmetry": "Bg", "area_percent_of_strongest": 6, "kinetic_energy_and_motion": "O 60%, Y 28%; stretches Y–O"}, {"frequency_cm-1": 275, "symmetry": "Bg", "area_percent_of_strongest": 7, "kinetic_energy_and_motion": "O 56%, Y 40%"}, {"frequency_cm-1": 277, "symmetry": "Ag", "area_percent_of_strongest": 6, "kinetic_energy_and_motion": "O 49%, Y 48%"}, {"frequency_cm-1": 282, "symmetry": "Bg", "area_percent_of_strongest": 20, "kinetic_energy_and_motion": "O 63%, Al 24%"}, {"frequency_cm-1": 300, "symmetry": "Bg", "area_percent_of_strongest": 8, "kinetic_energy_and_motion": "O 79%; stretches Y–O"}, {"frequency_cm-1": 302, "symmetry": "Ag", "area_percent_of_strongest": 15, "kinetic_energy_and_motion": "O 80%, Y 15%; stretches Y–O"}, {"frequency_cm-1": 313, "symmetry": "Ag", "area_percent_of_strongest": 18, "kinetic_energy_and_motion": "O 70%, Y 29%; stretches Y–O"}, {"frequency_cm-1": 318, "symmetry": "Ag", "area_percent_of_strongest": 40, "kinetic_energy_and_motion": "O 77%, Y 19%; stretches Y–O"}, {"frequency_cm-1": 320, "symmetry": "Bg", "area_percent_of_strongest": "<1", "kinetic_energy_and_motion": "O 74%; stretches Y–O"}, {"frequency_cm-1": 326, "symmetry": "Bg", "area_percent_of_strongest": 64, "kinetic_energy_and_motion": "O 87%; stretches Y–O"}, {"frequency_cm-1": 340, "symmetry": "Bg", "area_percent_of_strongest": 14, "kinetic_energy_and_motion": "O 88%; stretches Y–O"}, {"frequency_cm-1": 345, "symmetry": "Ag", "area_percent_of_strongest": 26, "kinetic_energy_and_motion": "O 83%; bends Al₂O₇ groups"}, {"frequency_cm-1": 349, "symmetry": "Ag", "area_percent_of_strongest": 30, "kinetic_energy_and_motion": "O 80%; bends Al₂O₇ groups"}, {"frequency_cm-1": 352, "symmetry": "Bg", "area_percent_of_strongest": 23, "kinetic_energy_and_motion": "O 74%, Al 22%; stretches Y–O"}, {"frequency_cm-1": 360, "symmetry": "Ag", "area_percent_of_strongest": 44, "kinetic_energy_and_motion": "O 89%; stretches Y–O"}, {"frequency_cm-1": 367, "symmetry": "Bg", "area_percent_of_strongest": 12, "kinetic_energy_and_motion": "O 84%; bends Al₂O₇ groups"}, {"frequency_cm-1": 370, "symmetry": "Bg", "area_percent_of_strongest": 38, "kinetic_energy_and_motion": "O 97%; bends Al₂O₇ groups"}, {"frequency_cm-1": 375, "symmetry": "Ag", "area_percent_of_strongest": 44, "kinetic_energy_and_motion": "O 73%, Al 19%; bends Al₂O₇ groups"}, {"frequency_cm-1": 379, "symmetry": "Ag", "area_percent_of_strongest": 23, "kinetic_energy_and_motion": "O 91%; stretches Y–O"}, {"frequency_cm-1": 380, "symmetry": "Bg", "area_percent_of_strongest": 100, "kinetic_energy_and_motion": "O 91%; bends Al₂O₇ groups"}, {"frequency_cm-1": 394, "symmetry": "Ag", "area_percent_of_strongest": 9, "kinetic_energy_and_motion": "O 92%; stretches Y–O"}, {"frequency_cm-1": 401, "symmetry": "Bg", "area_percent_of_strongest": 39, "kinetic_energy_and_motion": "O 72%, Al 26%; bends Al₂O₇ groups"}, {"frequency_cm-1": 406, "symmetry": "Bg", "area_percent_of_strongest": 52, "kinetic_energy_and_motion": "O 82%, Al 16%; bends Al₂O₇ groups"}, {"frequency_cm-1": 411, "symmetry": "Ag", "area_percent_of_strongest": 23, "kinetic_energy_and_motion": "O 86%; bends Al₂O₇ groups"}, {"frequency_cm-1": 417, "symmetry": "Bg", "area_percent_of_strongest": 29, "kinetic_energy_and_motion": "O 78%, Al 19%; stretches Y–O"}, {"frequency_cm-1": 421, "symmetry": "Bg", "area_percent_of_strongest": 71, "kinetic_energy_and_motion": "O 78%, Al 20%; stretches Y–O"}, {"frequency_cm-1": 421, "symmetry": "Ag", "area_percent_of_strongest": 11, "kinetic_energy_and_motion": "O 93%; stretches Y–O"}, {"frequency_cm-1": 432, "symmetry": "Ag", "area_percent_of_strongest": 9, "kinetic_energy_and_motion": "O 73%, Al 26%; bends Al₂O₇ groups"}, {"frequency_cm-1": 437, "symmetry": "Bg", "area_percent_of_strongest": 7, "kinetic_energy_and_motion": "O 82%; bends Al₂O₇ groups"}, {"frequency_cm-1": 452, "symmetry": "Ag", "area_percent_of_strongest": 15, "kinetic_energy_and_motion": "O 63%, Al 30%; bends Al₂O₇ groups"}, {"frequency_cm-1": 462, "symmetry": "Ag", "area_percent_of_strongest": 3, "kinetic_energy_and_motion": "O 89%; bends Al₂O₇ groups"}, {"frequency_cm-1": 465, "symmetry": "Bg", "area_percent_of_strongest": 3, "kinetic_energy_and_motion": "O 71%, Al 25%; bends Al₂O₇ groups"}, {"frequency_cm-1": 480, "symmetry": "Ag", "area_percent_of_strongest": 24, "kinetic_energy_and_motion": "O 90%; stretches Y–O"}, {"frequency_cm-1": 491, "symmetry": "Ag", "area_percent_of_strongest": 7, "kinetic_energy_and_motion": "O 75%, Al 23%; bends Al₂O₇ groups"}, {"frequency_cm-1": 500, "symmetry": "Bg", "area_percent_of_strongest": 8, "kinetic_energy_and_motion": "O 94%; stretches Y–O"}, {"frequency_cm-1": 503, "symmetry": "Bg", "area_percent_of_strongest": 6, "kinetic_energy_and_motion": "O 79%, Al 19%; bends Al₂O₇ groups"}, {"frequency_cm-1": 523, "symmetry": "Bg", "area_percent_of_strongest": 10, "kinetic_energy_and_motion": "O 88%; bends Al₂O₇ groups"}, {"frequency_cm-1": 536, "symmetry": "Ag", "area_percent_of_strongest": 11, "kinetic_energy_and_motion": "O 74%, Al 21%; bends Al₂O₇ groups"}, {"frequency_cm-1": 552, "symmetry": "Ag", "area_percent_of_strongest": 26, "kinetic_energy_and_motion": "O 89%; stretches Y–O"}, {"frequency_cm-1": 575, "symmetry": "Ag", "area_percent_of_strongest": 52, "kinetic_energy_and_motion": "O 50%, Al 48%; stretches Al–O symmetrically"}, {"frequency_cm-1": 579, "symmetry": "Bg", "area_percent_of_strongest": 17, "kinetic_energy_and_motion": "O 77%, Al 20%; stretches Y–O"}, {"frequency_cm-1": 583, "symmetry": "Bg", "area_percent_of_strongest": 3, "kinetic_energy_and_motion": "O 72%, Al 24%; stretches Y–O"}, {"frequency_cm-1": 705, "symmetry": "Bg", "area_percent_of_strongest": 12, "kinetic_energy_and_motion": "O 88%; stretches Al–O"}, {"frequency_cm-1": 710, "symmetry": "Ag", "area_percent_of_strongest": 1, "kinetic_energy_and_motion": "O 86%; stretches Al–O"}, {"frequency_cm-1": 737, "symmetry": "Ag", "area_percent_of_strongest": 25, "kinetic_energy_and_motion": "O 75%, Al 25%; stretches Al–O"}, {"frequency_cm-1": 757, "symmetry": "Ag", "area_percent_of_strongest": 4, "kinetic_energy_and_motion": "O 62%, Al 38%; stretches Al–O antisymmetrically"}, {"frequency_cm-1": 766, "symmetry": "Bg", "area_percent_of_strongest": 4, "kinetic_energy_and_motion": "O 77%, Al 22%; stretches Al–O"}, {"frequency_cm-1": 770, "symmetry": "Ag", "area_percent_of_strongest": 40, "kinetic_energy_and_motion": "O 73%, Al 26%; stretches Al–O"}, {"frequency_cm-1": 781, "symmetry": "Bg", "area_percent_of_strongest": 15, "kinetic_energy_and_motion": "O 74%, Al 24%; stretches Al–O"}, {"frequency_cm-1": 800, "symmetry": "Bg", "area_percent_of_strongest": 6, "kinetic_energy_and_motion": "O 61%, Al 39%; stretches Al–O antisymmetrically"}, {"frequency_cm-1": 811, "symmetry": "Ag", "area_percent_of_strongest": 10, "kinetic_energy_and_motion": "O 61%, Al 39%; stretches Al–O antisymmetrically"}, {"frequency_cm-1": 826, "symmetry": "Bg", "area_percent_of_strongest": 2, "kinetic_energy_and_motion": "O 57%, Al 43%; stretches Al–O antisymmetrically"}, {"frequency_cm-1": 829, "symmetry": "Ag", "area_percent_of_strongest": 34, "kinetic_energy_and_motion": "O 69%, Al 31%; stretches Al–O antisymmetrically"}, {"frequency_cm-1": 855, "symmetry": "Bg", "area_percent_of_strongest": 2, "kinetic_energy_and_motion": "O 66%, Al 34%; stretches Al–O antisymmetrically"}, {"frequency_cm-1": 909, "symmetry": "Bg", "area_percent_of_strongest": "<1", "kinetic_energy_and_motion": "O 86%; stretches Al–O antisymmetrically"}, {"frequency_cm-1": 910, "symmetry": "Ag", "area_percent_of_strongest": "<1", "kinetic_energy_and_motion": "O 86%; stretches Al–O antisymmetrically"}], "optical_modes_by_where_symmetry_allows_them": {"Raman": "45Ag + 45Bg", "infrared": "44Au + 43Bu"}, "mean_electronic_permittivity": 3.46}, "structure": {"cell": {"a": 7.347, "b": 10.415, "c": 11.135, "beta": 108.35}, "sites": [["Y", "4e", 0.0852, 0.117, 0.4117], ["Y", "4e", 0.2321, 0.6118, 0.7131], ["Y", "4e", 0.2764, 0.0941, 0.8051], ["Y", "4e", 0.4092, 0.6326, 0.0587], ["Al", "4e", 0.0883, 0.6801, 0.3842], ["Al", "4e", 0.4551, 0.1748, 0.1243], ["O", "4e", 0.0258, 0.5244, 0.3293], ["O", "4e", 0.0332, 0.2286, 0.7477], ["O", "4e", 0.1134, 0.7366, 0.5366], ["O", "4e", 0.1891, 0.0033, 0.6064], ["O", "4e", 0.3185, 0.7228, 0.3824], ["O", "4e", 0.3218, 0.2366, 0.9779], ["O", "4e", 0.3334, 0.0002, 0.3911], ["O", "4e", 0.4329, 0.0104, 0.1414], ["O", "4e", 0.4759, 0.2418, 0.7659]], "relaxed_in": "r²SCAN", "starting_structure": "a calculated one from the Materials Project"}, "ground_state": {"method": "r²SCAN", "program": "dft", "energy_above_hull_meV_per_atom": 22, "magnetic_order": "none"}, "notes_on_the_results": {"notes": ["The line at 87 cm⁻¹ is 87% as strong as the strongest, so a small error could make them change places.", "A spectrum might not resolve the strongest and the line at 378.9 cm⁻¹. As one line, they would have an efficiency of 11.4 × 10⁻⁹ per cm and steradian, but only vibrations that symmetry makes equal count as one line here.", "In the vibration at 380 cm⁻¹, with the largest move of an atom taken as 0.1 Å, the first-order changes of length include −0.02 to +0.02 Å for Al–O (1.74 to 1.76 Å long, and changing most at 1.76) and −0.09 to +0.09 Å for Y–O (2.20 to 2.54 Å long, and changing most at 2.25).", "For the three strongest lines, the sites with at least 15% of the kinetic energy are: O9 (19%), O4 (19%) and O6 (16%) in the Bg line at 380 cm⁻¹; Y3 (28%) and Y1 (22%) in the Bg line at 87 cm⁻¹; O7 (25%) in the Bg line at 421 cm⁻¹. An element's sites are numbered in the structure's order.", "A separate calculation of its harmonic spectrum, by frozen waves, found no imaginary mode at its own wavevectors."]}, "run_times": {"this_property": ["r²SCAN DFPT Γ-point phonons, permittivity and Born charges with their ground state (60 atoms, 12 k-points, further k-points of its own for the field's response): 6.9 min on 16 vCPUs (AMD EPYC).", "r²SCAN DFPT Raman tensors and χ⁽²⁾ with their ground state (60 atoms, 4 k-points, 16-point k-mesh for the density and further k-points of its own for the field's response): 3.5 min on 16 vCPUs (AMD EPYC).", "Together these used 2.8 vCPU-hours."]}}